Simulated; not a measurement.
{"formula": "V6O13", "space_group": "C2/m", "property": "surface energy and work function", "of": {"face": "(2 0 -1)", "termination": "half a plane of O, with V at 0.32 Å beneath it as cut"}, "method": {"name": "r²SCAN on a slab", "program": "dft", "known_error": "In our r²SCAN tests on four faces of Fe and Ni, work functions were 0.25 to 1.0 eV too low, and Fe's mean surface energy matched measurement; other magnets' are untested."}, "notes": ["The slab was started in the crystal's magnetic order, and no other was tried at the face.", "The surface stress is rough: in our test on one face of a metal, it went from 0.8 to 1.9 N/m with the mesh and the thickness.", "The moments are sizes, for each element's outermost atoms, however deep those lie. Each is within a sphere whose radius is about 0.4 of its atom's shortest bond, so a change in that bond at the face changes the value by that alone.", "The cut leaves half of one plane on each side, and a face that ends in a whole plane can have very different values.", "The cut breaks 12.7 V–O (1.75 to 2.30 Å) bonds per nm², for the two new faces together.", "The slab's atoms weren't shaken in DFT, so any distortion that orders the orbitals at the face may have been missed. In our tests with a U on six faces whose ions have a choice of orbitals, shaking lowered two surface energies, by 12 and 23%.", "The slab is bare and stoichiometric. A learned potential (PET-OMat) chose its cut and starting positions, from which r²SCAN relaxed it. A reconstruction may have been missed, and no other thickness was tried.", "The remaining notes are on the crystal's structure and ground state.", "Without a U, r²SCAN can turn an insulating oxide or halide with moments into a metal.", "r²SCAN can give a metal moments that are too large, or that the real one lacks, and can choose the wrong order."], "caution": "Some of these results are doubtful; see the notes after them.", "structure": {"cell": {"a": 11.865, "b": 3.656, "c": 10.13, "beta": 100.76}, "sites": [["V", "4i", 0.0878, 0, 0.6381], ["V", "4i", 0.1471, 0, -0.0005], ["V", "4i", 0.2103, 0, 0.3628], ["O", "2a", 0, 0, 0], ["O", "4i", 0.0628, 0, 0.4075], ["O", "4i", 0.1135, 0, 0.8038], ["O", "4i", 0.1766, 0, 0.1982], ["O", "4i", 0.2513, 0, 0.5937], ["O", "4i", 0.32, 0, 0.9991], ["O", "4i", 0.3793, 0, 0.3856]], "relaxed_in": "r²SCAN", "starting_structure": "a measured one from the Crystallography Open Database", "slab": {"atoms": 76, "thickness_A": 11.0, "surface_cell": {"a": 3.66, "b": 21.48, "gamma": 90.0}}}, "values": {"surface_energy_J_per_m2": 0.9, "work_function_eV": 5.2, "tensile_surface_stress_averaged_over_directions_N_per_m": 1.5, "outer_atoms_move_out_from_slab_middle_A": {"O": 0.27}, "moment_within_spheres_of_topmost_atoms_μB": {"V": {"least": 0.58, "greatest": 0.92}}, "their_moment_within_spheres_in_the_crystal_μB": {"V": 0.56}}, "ground_state": {"method": "r²SCAN", "program": "dft", "energy_above_hull_meV_per_atom": 0, "magnetic_order": "ferromagnetic", "kind_of_order_is_decided_in_this_method": false}, "notes_on_the_results": {"notes": ["In r²SCAN+U (U = 1 eV on V) the crystal is a metal. Here it's relaxed and cut without the U, which our slabs keep only for closed shells, or for magnets with a clear gap. The slab's d or f electrons may still have settled in other orbitals than the crystal's, which isn't checked directly.", "Another cut of this face gives 0.99 J/m², as the mean of its two sides.", "The remaining notes are on the crystal's structure and ground state.", "The magnetic order is undecided, since the lowest states are too close to rank with confidence."]}, "run_times": {"this_property": ["The learned potential PET-OMat, first guess at the structure, which DFT may not use (19 atoms): 9 s on 4 vCPUs (AMD EPYC).", "The learned potential PET-OMat, screening and relaxations of candidate slabs, 4 runs: from 2.8 min (at most 96 atoms, 1 face) to 5.0 min (at most 96 atoms, 12 faces) on 16 vCPUs (AMD EPYC), summing to 16 min.", "r²SCAN relaxation in a fixed cell, 5 runs (spin-polarised, cell with vacuum): from 11 min (38 atoms, 60 k-points, 7 steps) to 1.7 h (76 atoms, 20 k-points, 26 steps) on 16 vCPUs (AMD EPYC), summing to 3.6 h.", "r²SCAN single point, 8 runs (spin-polarised): from 2.8 min (19 atoms, 900 k-points) to 10 min (76 atoms, 45 k-points, cell with vacuum) on 16 vCPUs (AMD EPYC), summing to 42 min.", "r²SCAN single point, 2 runs (38 atoms, 540 k-points, spin-polarised): 4.7 to 9.3 min each on 32 vCPUs.", "Together these used 80 vCPU-hours.", "These runs were for 5 cuts of its faces together."]}}